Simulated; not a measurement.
{"formula": "Cu3TeS2", "space_group": "C2/m", "property": "Bader charges", "method": {"name": "r²SCAN, with Bader's analysis of the density", "program": "our DFT code", "known_error": "In our tests on over 100 crystals, our DFT code's and VASP's mean charges of an element differed by 0.01 e in the median, and by about 0.3 e at most, in perchlorates, where our DFT code's match a calculation with all the electrons."}, "notes": ["Sites are numbered by element in the order of the structure's list, and are given only where an element's atoms differ by 0.05 e or more.", "A Bader charge is not an oxidation state: in a salt it's usually smaller, and in an alloy it also counts how the atoms share the space.", "Our own script averages the atoms' charges, and gives any maximum of the density on a bond between two like atoms of a non-metal or metalloid to those atoms.", "Electrons between the atoms, as in an electride, count as an atom's unless the density has a maximum there.", "The values leave out spin–orbit coupling."], "values": {"mean_charges_e": {"Cu": 0.48, "Te": 0.08, "S": -0.75}, "charges_of_unlike_sites_e": {"Cu1": 0.43, "Cu2": 0.5, "Cu3": 0.5}, "mean_basin_volumes_Å3": {"Cu": 13.6, "Te": 28.9, "S": 22.5}}, "structure": {"cell": {"a": 20.354, "b": 3.912, "c": 6.008, "beta": 106.37}, "sites": [["Cu", "4i", 0.0542, 0, 0.405], ["Cu", "4i", 0.2666, 0, 0.8222], ["Cu", "4i", 0.3893, 0, 0.1337], ["Te", "4i", 0.3752, 0, 0.6823], ["S", "4i", 0.0572, 0, 0.7924], ["S", "4i", 0.2892, 0, 0.2484]], "relaxed_in": "r²SCAN", "starting_structure": "a calculated one from the Alexandria database"}, "ground_state": {"method": "r²SCAN", "program": "our DFT code", "energy_above_hull_meV_per_atom": 70, "magnetic_order": "none"}, "run_times": {"this_property": ["Our DFT code, r²SCAN single point with Bader charges (12 atoms, 405 k-points): 22 s on 16 vCPUs (AMD EPYC)."]}}